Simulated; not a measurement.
{"formula": "CuAu2Zn3", "space_group": "Cmmm", "property": "relaxed structure and formation energy", "method": {"name": "r²SCAN", "program": "dft", "known_error": "On alloys and other crystals with few anions or none in our tests, it missed measured formation enthalpies by 0.05 eV per atom and volumes by 1.5% on average. Its competing phases and elements may have used any of our builds. Put on one zero, their energies agreed within 0.13 meV per atom in nine of ten, but about one magnetic run in fifty ended in another state."}, "notes": ["A learned potential took the relaxation's first steps, and DFT finished it. No distortion of lower symmetry was looked for, except any that an order of spins or orbitals brings, so the crystal may be unstable against one.", "The values with spin–orbit coupling rest on a further run, with no atom moved. All the others leave it out.", "The hull is built from a list of measured and predicted phases of these elements, in the same method. Most of those were relaxed by a learned potential and then loosely by DFT, which in a few left the potential's cell as it was.", "In our tests the cohesive energies of 22 transition metals missed by 0.4 eV per atom on average, and a compound carries its elements' errors in proportion.", "The states at the Fermi level are averaged over about 0.1 eV.", "A label such as Zn1 counts that element's sites, in the structure's order.", "The formation energy is relative to fcc Cu, fcc Au and hcp Zn.", "Our list of phases has no other structure of this formula, so none was compared."], "structure": {"cell": {"a": 4.058, "b": 12.234, "c": 3.54}, "sites": [["Cu", "2a", 0, 0, 0], ["Au", "4i", 0, 0.3381, 0], ["Zn", "2c", 0.5, 0, 0.5], ["Zn", "4j", 0, 0.1589, 0.5]], "relaxed_in": "r²SCAN", "before_relaxation": {"source": "a calculated one from the Alexandria database", "space_group": "Cmmm", "cell": {"a": 4.157, "b": 12.504, "c": 3.534}, "sites": [["Cu", "2a", 0, 0, 0], ["Au", "4i", 0, 0.3371, 0], ["Zn", "2c", 0.5, 0, 0.5], ["Zn", "4j", 0, 0.1586, 0.5]]}}, "values": {"formation_energy_eV_per_atom": -0.177, "energy_above_hull_meV_per_atom": 16, "cohesive_energy_eV_per_atom": 2.7, "band_gap_eV": 0.0, "states_at_fermi_level_per_eV_per_atom": 0.24, "unenhanced_sommerfeld_coefficient_mJ_per_K2_per_mol_of_atoms": 0.56, "density_g_per_cm3": 12.35, "volume_Å3_per_atom": 14.65, "magnetic_order": "none", "formation_energy_with_spin_orbit_eV_per_atom": -0.186, "band_gap_with_spin_orbit_eV": 0.0, "states_at_fermi_level_with_spin_orbit_per_eV_per_atom": 0.24, "dimensions_of_bonding": 3, "is_polar": false, "nearest_neighbours_Å": {"Cu–Zn": 2.63, "Au–Zn": 2.66}, "neighbours": {"Cu": "8 Zn (4 at 2.63 and 4 at 2.69 Å) and 4 Au at 2.84 Å [cuboctahedron]", "Au": "8 Zn (2 at 2.66, 4 at 2.69 and 2 at 2.82 Å), 2 Cu at 2.84 Å and 2 Au at 2.96 Å [cuboctahedron]", "Zn1": "4 Au at 2.66 Å, 4 Cu at 2.69 Å and 4 Zn at 2.81 Å [cuboctahedron]", "Zn2": "2 Cu at 2.63 Å, 6 Au (4 at 2.69 and 2 at 2.82 Å) and 4 Zn (2 at 2.81 and 2 at 3.01 Å) [cuboctahedron]"}, "shortest_distances_of_other_pairs_Å": {"Cu–Cu": 3.54}, "lowest_mixture_of_other_formulas": [{"formula": "CuAuZn2", "space_group": "I-4m2", "share_of_atoms": 0.667, "formation_energy_eV_per_atom": -0.172, "structure_is_from": "Alexandria"}, {"formula": "AuZn", "space_group": "P2_13", "share_of_atoms": 0.333, "formation_energy_eV_per_atom": -0.232, "structure_is_by_analogy": true}], "energy_above_that_mixture_meV_per_atom": 16}, "notes_on_the_results": {"notes": ["The CuAuZn₂ in the mixture lies 15 meV per atom below a measured form, which is in space group Fm-3m (COD 1510118).", "The AuZn in the mixture lies 10 meV per atom below a measured form, which is in space group Pm-3m (COD 1510322).", "The relaxed crystal is itself among the listed phases, one from Alexandria.", "No lower state came from starting with parallel spins."]}, "run_times": {"relaxation_and_ground_state": ["The learned potential PET-MAD, first guess at the structure, which DFT may not use (6 atoms): 14 s on 4 vCPUs (AMD EPYC).", "r²SCAN single point, 5 runs (6 atoms): from 9 s (96 k-points, spin-polarised) to 16 s (972 k-points) on 4 vCPUs (AMD EPYC), summing to 56 s.", "r²SCAN relaxation (6 atoms, 432 k-points, 5 steps): 18 s on 4 vCPUs (AMD EPYC).", "r²SCAN relaxation (6 atoms, 972 k-points, 5 steps): 7 s on 16 vCPUs (AMD EPYC).", "r²SCAN single point with band energies (6 atoms, 480 k-points, bands at 375 k-points): 7 s on 16 vCPUs (AMD EPYC).", "r²SCAN single point with density of states (6 atoms, 192 k-points, 1,536-point k-mesh for the density of states): 12 s on 4 vCPUs (AMD EPYC).", "r²SCAN+SOC single point with density of states (6 atoms, 192 k-points, 1,536-point k-mesh for the density of states): 15 s on 16 vCPUs (AMD EPYC).", "Together these used 14 vCPU-minutes."]}}